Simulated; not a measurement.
{"formula": "Sr2YRh4Sn3", "space_group": "P-4m2", "property": "optical response and colour of a metal", "method": {"name": "r²SCAN", "program": "dft", "known_error": "In our tests on 21 metals, its reflectance near 633 nm missed the measured one by 4 percentage points in the median, but by 19 to 28 in copper, TiN and AuAl₂, and in an earlier test by 38 in VN."}, "notes": ["The spectrum is that of independent particles, without local fields or spin–orbit coupling. The free electrons' damping isn't calculated, but taken as 0.1 eV. The transitions between bands are smeared by 0.1 eV, and their lifetimes, which would smooth peaks and dips, are left out.", "A reflectance is a flat surface's at normal incidence, and the colour is that of its mirror reflection in daylight. They and ε are means over polarisations. The film is free-standing and has that mean ε, and the sunlight is AM1.5G. The sphere is far smaller than the wavelength, and a value for a range is a mean over photon energy.", "The lowest plasmon is taken as the first energy at which ε₁ rises through zero with an ε₂ under 2, or under 5 if that zero is sharp. The strongest peak of energy loss can lie far higher. Over 8 eV ε₁ often grazes zero, so the plasmon can be many eV wide, and another zero could have counted. Its energy hasn't been tested against measurement."], "values": {"unscreened_plasma_energy_of_free_electrons_eV": 2.85, "least_unscreened_plasma_energy_over_polarisations_eV": 2.16, "polarisation_of_plasmon_and_onset": "across c", "lowest_plasmon_eV": 12.85, "interband_onset_eV": null, "reflectance_percent": {"450 nm": 49, "550 nm": 51, "633 nm": 48, "650 nm": 48}, "permittivity_at_633_nm": {"ε1": 2.7, "ε2": 16}, "interband_ε2": {"0.5 eV": 63, "0.75 eV": 38, "1 eV": 27, "1.25 eV": 24, "1.5 eV": 18, "2 eV": 16, "3 eV": 11, "5 eV": 4.7}, "colour_CIELAB": {"L*": 76, "a*": -2, "b*": 1, "C*": 3}, "sunlight_absorbed_by_an_opaque_piece_percent": 47, "daylight_through_a_10_nm_film_percent": 28, "width_of_hyperbolic_range_eV": 0.0, "absorption_of_a_small_sphere_in_water_um2_per_um3": {"400 to 700 nm": 18, "700 to 1350 nm": 6.6}, "mean_interband_ε2_from_800_to_2500_nm": 32}, "structure": {"cell": {"a": 4.485, "c": 11.36}, "sites": [["Sr", "2g", 0, 0.5, 0.267], ["Y", "1a", 0, 0, 0], ["Rh", "1c", 0.5, 0.5, 0.5], ["Rh", "1d", 0, 0, 0.5], ["Rh", "2g", 0, 0.5, 0.8575], ["Sn", "1b", 0.5, 0.5, 0], ["Sn", "2g", 0, 0.5, 0.6214]], "relaxed_in": "r²SCAN", "starting_structure": "a calculated one from the Alexandria database"}, "ground_state": {"method": "r²SCAN", "program": "dft", "energy_above_hull_meV_per_atom": 19, "magnetic_order": "none"}, "notes_on_the_results": {"notes": ["The free electrons' plasma energy is 2.85 eV (3.1 across c and 2.2 along c). The plasmon is given for light polarised across c, where the crystal conducts best. That polarisation's ε₁ first rises through zero at 1.00 eV, but with an ε₂ of 20 that is too damped to count as a plasmon. The lowest zero that is sharp, or has little loss, is the plasmon at 12.85 eV.", "Up to 8 eV, the mean ε₂ of the transitions between bands has a local peak of 63 at 0.5 eV. For light polarised across c, the ε₂ of the transitions between bands is already over 1 at 0.3 eV, the lowest energy that is looked at, so no onset is given. A clear window, in which it stays under 1 just above the plasmon, is looked for only where the plasmon lies under 5 eV.", "At 633 nm, by axis, ε is 4.8 + 16i across c and −1.3 + 15i along c. Depending on the polarisation, it reflects 46% across c and 50% along c, a contrast of 4 points.", "The absorption of a small sphere of it in water has no strong, clear peak between 0.5 and 5 eV, but rises to 77 μm² per μm³ by 5 eV. The sphere's plasmon needs ε₁ near −3.5 and a small ε₂.", "From 1.01 eV to 2.72 eV, ε₁ is negative for one polarisation and positive for another, and that is the widest of several such stretches. But to count as hyperbolic it has to be larger in size than ε₂ in both, and no such range is 0.05 eV wide. Within that stretch it comes nearest at 1.52 eV, where ε is 5.3 + 16i across c and −10 + 22i along c."]}, "run_times": {"this_property": ["r²SCAN single point with independent-particle optics (10 atoms, 256 k-points, 128-point k-mesh for the optics, 174 bands, k·p interpolation between the k-points): 2.1 min on 4 vCPUs (AMD EPYC)."]}}